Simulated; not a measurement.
{"formula": "CaMg3Si4O12", "space_group": "C2", "property": "infrared spectrum", "method": {"name": "r²SCAN, from the harmonic vibrations at Γ and the Born charges", "program": "dft", "known_error": "In our tests of r²SCAN on 200 measured infrared and Raman lines of 41 crystals, half of the frequencies were within 1.6% and nine in ten within 7%, soft ones worst, but no intensity was compared with a measurement."}, "notes": ["By symmetry, the optical modes are 27A + 30B, seen in both Raman and infrared spectra.", "Only a few kinds of bond are examined in naming a mode's motion, so it may also stretch others.", "The lines are at their harmonic, transverse frequencies. Stability away from Γ wasn't calculated. Intensities are areas, averaged over directions and for a mole of the formula as it's written. A relative one has the largest as 100. Brackets give the direction of the field that is absorbed. Only the main shares of the kinetic energy are given.", "The remaining notes are on the crystal's structure and ground state.", "The gap in r²SCAN is typically 20 to 30% too narrow, by our tests."], "caution": "Some of these results are doubtful; see the notes after them.", "values": {"infrared_active_lines": 57, "strongest_line_cm-1": 902, "its_intensity_km_per_mol": 2037, "total_intensity_km_per_mol": 13818, "highest_polar_longitudinal_frequency_cm-1": 1125, "lines": [{"frequency_cm-1": 119, "symmetry": "A (∥ b)", "relative_intensity": 0, "raman_active": true, "kinetic_energy": "O 76%, Si 23%"}, {"frequency_cm-1": 125, "symmetry": "B (⊥ b)", "relative_intensity": 3, "raman_active": true, "kinetic_energy": "Ca 42%, O 33%, Si 19%"}, {"frequency_cm-1": 134, "symmetry": "B (⊥ b)", "relative_intensity": 1, "raman_active": true, "kinetic_energy": "O 66%, Ca 18%"}, {"frequency_cm-1": 178, "symmetry": "B (⊥ b)", "relative_intensity": 0, "raman_active": true, "kinetic_energy": "O 52%, Si 23%"}, {"frequency_cm-1": 183, "symmetry": "A (∥ b)", "relative_intensity": 1, "raman_active": true, "kinetic_energy": "O 37%, Mg 28%, Ca 17%"}, {"frequency_cm-1": 188, "symmetry": "B (⊥ b)", "relative_intensity": 2, "raman_active": true, "kinetic_energy": "O 55%, Mg 29%"}, {"frequency_cm-1": 202, "symmetry": "A (∥ b)", "relative_intensity": 9, "raman_active": true, "kinetic_energy": "O 54%, Ca 19%, Si 18%"}, {"frequency_cm-1": 212, "symmetry": "B (⊥ b)", "relative_intensity": 2, "raman_active": true, "kinetic_energy": "O 43%, Mg 42%"}, {"frequency_cm-1": 237, "symmetry": "B (⊥ b)", "relative_intensity": 0, "raman_active": true, "kinetic_energy": "Mg 57%, O 23%"}, {"frequency_cm-1": 246, "symmetry": "A (∥ b)", "relative_intensity": 0, "raman_active": true, "kinetic_energy": "O 51%, Mg 25%, Si 23%"}, {"frequency_cm-1": 251, "symmetry": "A (∥ b)", "relative_intensity": 6, "raman_active": true, "kinetic_energy": "O 35%, Ca 32%, Si 20%"}, {"frequency_cm-1": 268, "symmetry": "A (∥ b)", "relative_intensity": 5, "raman_active": true, "kinetic_energy": "O 52%, Mg 29%, Si 19%"}, {"frequency_cm-1": 279, "symmetry": "B (⊥ b)", "relative_intensity": 2, "raman_active": true, "kinetic_energy": "O 65%"}, {"frequency_cm-1": 291, "symmetry": "B (⊥ b)", "relative_intensity": 9, "raman_active": true, "kinetic_energy": "O 56%, Mg 35%"}, {"frequency_cm-1": 308, "symmetry": "B (⊥ b)", "relative_intensity": 18, "raman_active": true, "kinetic_energy": "O 53%, Mg 28%"}, {"frequency_cm-1": 309, "symmetry": "A (∥ b)", "relative_intensity": 1, "raman_active": true, "kinetic_energy": "Mg 49%, O 39%"}, {"frequency_cm-1": 317, "symmetry": "A (∥ b)", "relative_intensity": 1, "raman_active": true, "kinetic_energy": "O 78%"}, {"frequency_cm-1": 325, "symmetry": "B (⊥ b)", "relative_intensity": 17, "raman_active": true, "kinetic_energy": "O 54%, Si 19%"}, {"frequency_cm-1": 327, "symmetry": "A (∥ b)", "relative_intensity": 1, "raman_active": true, "kinetic_energy": "O 71%, Mg 21%"}, {"frequency_cm-1": 337, "symmetry": "B (⊥ b)", "relative_intensity": 0, "raman_active": true, "kinetic_energy": "Mg 54%, O 30%"}, {"frequency_cm-1": 341, "symmetry": "B (⊥ b)", "relative_intensity": 2, "raman_active": true, "kinetic_energy": "O 47%, Mg 45%"}, {"frequency_cm-1": 348, "symmetry": "A (∥ b)", "relative_intensity": 7, "raman_active": true, "kinetic_energy": "Mg 54%, O 42%"}, {"frequency_cm-1": 354, "symmetry": "A (∥ b)", "relative_intensity": 2, "raman_active": true, "kinetic_energy": "O 83%"}, {"frequency_cm-1": 378, "symmetry": "B (⊥ b)", "relative_intensity": 1, "raman_active": true, "kinetic_energy": "Mg 41%, O 39%, Si 19%"}, {"frequency_cm-1": 382, "symmetry": "B (⊥ b)", "relative_intensity": 20, "raman_active": true, "kinetic_energy": "O 60%, Mg 31%"}, {"frequency_cm-1": 382, "symmetry": "A (∥ b)", "relative_intensity": 0, "raman_active": true, "kinetic_energy": "O 90%"}, {"frequency_cm-1": 388, "symmetry": "B (⊥ b)", "relative_intensity": 1, "raman_active": true, "kinetic_energy": "O 67%"}, {"frequency_cm-1": 403, "symmetry": "A (∥ b)", "relative_intensity": 0, "raman_active": true, "kinetic_energy": "O 83%"}, {"frequency_cm-1": 433, "symmetry": "B (⊥ b)", "relative_intensity": 9, "raman_active": true, "kinetic_energy": "O 68%, Mg 24%"}, {"frequency_cm-1": 438, "symmetry": "A (∥ b)", "relative_intensity": 3, "raman_active": true, "kinetic_energy": "O 58%, Si 32%"}, {"frequency_cm-1": 450, "symmetry": "B (⊥ b)", "relative_intensity": 7, "raman_active": true, "kinetic_energy": "O 67%, Mg 25%"}, {"frequency_cm-1": 467, "symmetry": "A (∥ b)", "relative_intensity": 49, "raman_active": true, "kinetic_energy": "O 72%, Si 23%"}, {"frequency_cm-1": 472, "symmetry": "B (⊥ b)", "relative_intensity": 91, "raman_active": true, "kinetic_energy": "O 66%, Si 22%"}, {"frequency_cm-1": 477, "symmetry": "B (⊥ b)", "relative_intensity": 10, "raman_active": true, "kinetic_energy": "O 44%, Mg 38%, Si 18%"}, {"frequency_cm-1": 498, "symmetry": "A (∥ b)", "relative_intensity": 3, "raman_active": true, "kinetic_energy": "O 84%"}, {"frequency_cm-1": 514, "symmetry": "A (∥ b)", "relative_intensity": 0, "raman_active": true, "kinetic_energy": "O 74%, Si 25%"}, {"frequency_cm-1": 516, "symmetry": "B (⊥ b)", "relative_intensity": 2, "raman_active": true, "kinetic_energy": "O 86%"}, {"frequency_cm-1": 525, "symmetry": "A (∥ b)", "relative_intensity": 3, "raman_active": true, "kinetic_energy": "O 91%"}, {"frequency_cm-1": 529, "symmetry": "B (⊥ b)", "relative_intensity": 8, "raman_active": true, "kinetic_energy": "O 61%, Si 25%"}, {"frequency_cm-1": 546, "symmetry": "A (∥ b)", "relative_intensity": 3, "raman_active": true, "kinetic_energy": "O 68%, Si 24%"}, {"frequency_cm-1": 568, "symmetry": "B (⊥ b)", "relative_intensity": 1, "raman_active": true, "kinetic_energy": "O 70%, Si 20%"}, {"frequency_cm-1": 637, "symmetry": "B (⊥ b)", "relative_intensity": 9, "raman_active": true, "kinetic_energy": "O 58%, Si 35%"}, {"frequency_cm-1": 666, "symmetry": "A (∥ b)", "relative_intensity": 0, "raman_active": true, "kinetic_energy": "O 67%, Si 31%"}, {"frequency_cm-1": 710, "symmetry": "A (∥ b)", "relative_intensity": 5, "raman_active": true, "kinetic_energy": "Si 82%, O 18%", "motion": "stretches Si–O"}, {"frequency_cm-1": 740, "symmetry": "B (⊥ b)", "relative_intensity": 0, "raman_active": true, "kinetic_energy": "Si 79%, O 21%", "motion": "stretches Si–O"}, {"frequency_cm-1": 891, "symmetry": "A (∥ b)", "relative_intensity": 35, "raman_active": true, "kinetic_energy": "O 81%, Si 19%", "motion": "stretches Si–O"}, {"frequency_cm-1": 891, "symmetry": "B (⊥ b)", "relative_intensity": 0, "raman_active": true, "kinetic_energy": "O 82%, Si 18%", "motion": "stretches Si–O"}, {"frequency_cm-1": 902, "symmetry": "B (⊥ b)", "relative_intensity": 100, "raman_active": true, "kinetic_energy": "O 78%, Si 22%", "motion": "stretches Si–O"}, {"frequency_cm-1": 904, "symmetry": "A (∥ b)", "relative_intensity": 3, "raman_active": true, "kinetic_energy": "O 79%, Si 21%", "motion": "stretches Si–O"}, {"frequency_cm-1": 945, "symmetry": "B (⊥ b)", "relative_intensity": 88, "raman_active": true, "kinetic_energy": "O 66%, Si 34%", "motion": "stretches Si–O"}, {"frequency_cm-1": 998, "symmetry": "A (∥ b)", "relative_intensity": 27, "raman_active": true, "kinetic_energy": "O 86%", "motion": "stretches Si–O"}, {"frequency_cm-1": 1009, "symmetry": "A (∥ b)", "relative_intensity": 4, "raman_active": true, "kinetic_energy": "O 72%, Si 27%", "motion": "stretches Si–O"}, {"frequency_cm-1": 1011, "symmetry": "B (⊥ b)", "relative_intensity": 7, "raman_active": true, "kinetic_energy": "O 84%, Si 15%", "motion": "stretches Si–O"}, {"frequency_cm-1": 1018, "symmetry": "A (∥ b)", "relative_intensity": 0, "raman_active": true, "kinetic_energy": "O 55%, Si 45%", "motion": "stretches Si–O"}, {"frequency_cm-1": 1024, "symmetry": "B (⊥ b)", "relative_intensity": 26, "raman_active": true, "kinetic_energy": "O 57%, Si 43%", "motion": "stretches Si–O"}, {"frequency_cm-1": 1048, "symmetry": "B (⊥ b)", "relative_intensity": 25, "raman_active": true, "kinetic_energy": "O 58%, Si 42%", "motion": "stretches Si–O"}, {"frequency_cm-1": 1056, "symmetry": "A (∥ b)", "relative_intensity": 44, "raman_active": true, "kinetic_energy": "O 59%, Si 41%", "motion": "stretches Si–O"}]}, "structure": {"cell": {"a": 9.721, "b": 8.889, "c": 5.247, "beta": 107.2}, "sites": [["Ca", "2a", 0, 0.0005, 0], ["Mg", "2a", 0, 0.6086, 0], ["Mg", "2b", 0, 0.447, 0.5], ["Mg", "2b", 0, 0.7966, 0.5], ["Si", "4c", 0.2068, 0.2908, 1.0033], ["Si", "4c", 0.2103, 0.1064, 0.5109], ["O", "4c", 0.1157, 0.6105, 0.3944], ["O", "4c", 0.1199, 0.7896, 0.8969], ["O", "4c", 0.1231, 0.4432, 0.8887], ["O", "4c", 0.1388, 0.9467, 0.4226], ["O", "4c", 0.1476, 0.2179, 0.2443], ["O", "4c", 0.1495, 0.1699, 0.7521]], "relaxed_in": "r²SCAN", "starting_structure": "a calculated one from the Materials Project"}, "ground_state": {"method": "r²SCAN", "program": "dft", "energy_above_hull_meV_per_atom": 16, "magnetic_order": "none"}, "notes_on_the_results": {"notes": ["The second strongest line, at 472 cm⁻¹, is 91% as strong as the strongest, so a small error could make them change places.", "The Born charges, as means over directions and each element's atoms, are 2.39 for Ca, 2.14 for Mg, 3.17 for Si and −1.79 for O. A line's dipole needn't follow from the mean Born charges, since their principal values run from −2.78 to −1.23 for O."]}, "run_times": {"this_property": ["r²SCAN DFPT Γ-point phonons, permittivity and Born charges with their ground state (20 atoms, 45 k-points, further k-points of its own for the field's response): 1.9 min on 4 vCPUs (AMD EPYC 9R45)."]}}